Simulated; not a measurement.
{"formula": "NiSi3P4", "space_group": "I-42m", "property": "Pockels effect", "method": {"name": "r²SCAN perturbation theory for χ⁽²⁾, the Raman tensors, the Born charges and the vibrations at Γ, in a clamped cell at 0 K and at low optical frequency", "program": "The DFT code, with our own scripts for combining those by Veithen, Gonze and Ghosez's formula", "known_error": "The error of these figures isn't known, since our tests against measurement counted no such run."}, "caution": "Some of these results are doubtful; see the notes after them.", "structure": {"cell": {"a": 5.17, "c": 10.368}, "sites": [["Ni", "2a", 0, 0, 0], ["Si", "2b", 0, 0, 0.5], ["Si", "4d", 0, 0.5, 0.25], ["P", "8i", 0.2412, 0.2412, 0.1186]], "relaxed_in": "r²SCAN", "starting_structure": "a measured one from the Crystallography Open Database"}, "values": {"largest_r_pm_per_V": null, "largest_n3r_pm_per_V": null, "largest_n3r_over_the_permittivity_along_the_field_pm_per_V": null}, "ground_state": {"method": "r²SCAN", "program": "dft", "energy_above_hull_meV_per_atom": 0, "magnetic_order": "none"}, "notes_on_the_results": {"notes": ["This run failed a check, so its figures are only in these notes, as calculated, and aren't given as values. In r²SCAN the least direct gap is only 0.63 eV, under our limit of 0.7 eV, below which a response of third order depends strongly on the gap, and may not be converged.", "The electrons' response keeps r²SCAN's own gap, which is about 0.4 eV on its k-mesh, though a mesh can miss the band edges. The cell is clamped, as above its acoustic resonances, so the part that a piezoelectric strain adds is left out.", "r in pm/V, with its electrons' and its ions' parts in brackets, and x, y and z along a, b and c: r₆₃ = +1.96 (+1.62, +0.34), r₄₁ = +1.45 (+1.52, −0.07), and symmetry gives the rest.", "The largest coefficient for any polarisation of the light and direction of the field is 1.97 pm/V, for light polarised at θ = 73° from z and φ = 45° from x, and a field at θ = 24° from z and φ = 45° from x. The clamped permittivity along that field is 19.1.", "Of that coefficient, taken as positive, the electrons give +1.69 pm/V and the ions +0.27. The ions' largest parts come from the vibrations at 322 cm⁻¹ (+0.23 pm/V, with its kinetic energy 39% on P, 33% on Si and 28% on Ni), 192 cm⁻¹ (−0.18 pm/V, with 48% on Ni, 27% on P and 25% on Si) and 149 cm⁻¹ (−0.16 pm/V, with 40% on P, 32% on Ni and 28% on Si).", "The electrons' refractive index n at low frequency is 3.960 for light polarised across c and 4.081 along it. A field E changes the refractive index n by −n³rE/2.", "The product n³r reaches 124 pm/V, for light polarised at θ = 67° from z and φ = 45° from x, and a field at θ = 32° from z and φ = 45° from x. There n is 3.978 and r is 1.96 pm/V, of which the electrons give +1.74 pm/V and the ions +0.22. The ions' largest parts come from the vibrations at 149 cm⁻¹ (−0.28 pm/V, with its kinetic energy 40% on P, 32% on Ni and 28% on Si) and 311 cm⁻¹ (+0.21 pm/V, with 38% on Si, 34% on Ni and 28% on P).", "The ratio of n³r to the clamped permittivity along the field reaches 6.51 pm/V, for about the same light and field as n³r.", "The remaining notes are on the crystal's structure and ground state.", "In r²SCAN, a gap as narrow as this crystal's is often half the real one, or less."]}, "run_times": {"this_property": ["r²SCAN DFPT Raman tensors and χ⁽²⁾ with their ground state (8 atoms, 5×5×5 k-mesh, 14×14×14 k-mesh for the density and further k-points of its own for the field's response): 2.2 min on 16 vCPUs (AMD EPYC).", "r²SCAN DFPT Γ-point phonons, permittivity and Born charges with their ground state (8 atoms, 245 k-points, 1,176-point k-mesh for the density and further k-points of its own for the field's response): 49 s on 16 vCPUs (AMD EPYC).", "Together these used 48 vCPU-minutes."]}}